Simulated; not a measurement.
{"formula": "Ti2Nb4Al3C3", "space_group": "C2/c", "property": "relaxed structure and formation energy", "method": {"name": "r²SCAN", "program": "dft", "known_error": "On alloys and other crystals with few anions or none in our tests, it missed measured formation enthalpies by 0.05 eV per atom and volumes by 1.5% on average. Its competing phases and elements may have used any of our builds. Put on one zero, their energies agreed within 0.13 meV per atom in nine of ten, but about one magnetic run in fifty ended in another state."}, "notes": ["A learned potential took the relaxation's first steps, and DFT finished it. No distortion of lower symmetry was looked for, except any that an order of spins or orbitals brings, so the crystal may be unstable against one.", "The hull is built from a list of measured and predicted phases of these elements, in the same method. Most of those were relaxed by a learned potential and then loosely by DFT, which in a few left the potential's cell as it was.", "In our tests the cohesive energies of 22 transition metals missed by 0.4 eV per atom on average, and a compound carries its elements' errors in proportion.", "The states at the Fermi level are averaged over about 0.1 eV.", "A label such as Nb1 counts that element's sites, in the structure's order.", "The formation energy is relative to ω-Ti (lower in r²SCAN than its usual form), bcc Nb, fcc Al and graphite.", "Our list of phases has no other structure of this formula, so none was compared."], "structure": {"cell": {"a": 9.242, "b": 5.337, "c": 14.235, "beta": 102.5}, "sites": [["Ti", "8f", 0.0544, 0.0829, 0.9138], ["Nb", "8f", 0.1128, 0.4159, 0.0887], ["Nb", "8f", 0.2209, 0.4171, 0.4112], ["Al", "4e", 0, 0.5925, 0.25], ["Al", "8f", 0.1622, 0.0788, 0.2502], ["C", "4c", 0.25, 0.25, 0], ["C", "8f", 0.0824, 0.2471, 0.5]], "relaxed_in": "r²SCAN", "before_relaxation": {"source": "a calculated one from the Open Quantum Materials Database", "space_group": "C2/c", "cell": {"a": 9.292, "b": 5.371, "c": 14.231, "beta": 102.61}, "sites": [["Ti", "8f", 0.0542, 0.0829, 0.9137], ["Nb", "8f", 0.1131, 0.416, 0.089], ["Nb", "8f", 0.2206, 0.4171, 0.4109], ["Al", "4e", 0, 0.595, 0.25], ["Al", "8f", 0.1617, 0.0793, 0.2501], ["C", "4c", 0.25, 0.25, 0], ["C", "8f", 0.0824, 0.2471, 0.5]]}}, "values": {"formation_energy_eV_per_atom": -0.679, "energy_above_hull_meV_per_atom": 6, "cohesive_energy_eV_per_atom": 6.41, "band_gap_eV": 0.0, "states_at_fermi_level_per_eV_per_atom": 0.34, "unenhanced_sommerfeld_coefficient_mJ_per_K2_per_mol_of_atoms": 0.8, "density_g_per_cm3": 5.66, "volume_Å3_per_atom": 14.28, "magnetic_order": "none", "dimensions_of_bonding": 3, "is_polar": false, "nearest_neighbours_Å": {"Ti–C": 2.13, "Nb–C": 2.16, "Ti–Al": 2.86}, "neighbours": {"Ti": "3 C (2 at 2.13 and 1 at 2.15 Å), 3 Al at 2.86 Å, 1 Ti at 2.98 Å and 8 Nb at 3.01 to 3.09 Å", "Nb1 and Nb2": "3 C at 2.16 to 2.18 Å, 3 Al at 2.88 Å, 4 Ti at 3.01 to 3.09 Å and 5 Nb at 3.04 to 3.08 Å", "Al1 and Al2": "2 Ti at 2.86 Å, 4 Nb at 2.88 Å and 6 Al at 3.00 to 3.12 Å [anticuboctahedron]", "C1": "2 Ti at 2.15 Å and 4 Nb at 2.16 Å [CTi₂Nb₄ octahedron]", "C2": "2 Ti at 2.13 Å and 4 Nb (2 at 2.16 and 2 at 2.18 Å) [CTi₂Nb₄ octahedron]"}, "lowest_mixture_of_other_formulas": [{"formula": "Nb3Al2C", "space_group": "P4_132", "share_of_atoms": 0.616, "formation_energy_eV_per_atom": -0.555, "structure_is_from": "the Materials Project"}, {"formula": "Ti6C5", "space_group": "C2/m", "share_of_atoms": 0.298, "formation_energy_eV_per_atom": -0.984, "structure_is_from": "Alexandria"}, {"formula": "NbAl3", "space_group": "I4/mmm", "share_of_atoms": 0.054, "formation_energy_eV_per_atom": -0.481, "structure_is_from": "the Materials Project"}, {"formula": "TiNb3AlC3", "space_group": "P6_3mc", "share_of_atoms": 0.031, "formation_energy_eV_per_atom": -0.753, "structure_is_from": "our own calculations"}], "energy_above_that_mixture_meV_per_atom": 6}, "notes_on_the_results": {"notes": ["Through its 3 C, Ti shares edges with 1 Ti and 2 Nb, and corners with 1 Ti (Ti–C–Ti 180°) and 8 Nb. Through its 3 C, each Nb shares edges with 1 Ti and 2 Nb, and corners with 4 Ti and 5 Nb (Nb–C–Nb 90 to 180°). That count leaves out Al.", "No lower state came from starting with parallel or opposed spins."]}, "run_times": {"relaxation_and_ground_state": ["The learned potential PET-MAD, first guess at the structure, which DFT may not use (24 atoms): 16 s on 4 vCPUs (AMD EPYC).", "r²SCAN single point (24 atoms, 30 k-points, spin-polarised): 25 s on 4 vCPUs (AMD EPYC).", "r²SCAN single point, 11 runs: from 7 s (24 atoms, 98 k-points, light settings) to 57 s (24 atoms, 98 k-points, spin-polarised, light settings) on 16 vCPUs, summing to 3.6 min.", "r²SCAN relaxation (24 atoms, 120 k-points, 5 steps): 16 s on 16 vCPUs (AMD EPYC).", "r²SCAN single point with band energies (24 atoms, 144 k-points, bands at 164 k-points): 33 s on 16 vCPUs (AMD EPYC).", "Together these used 74 vCPU-minutes."]}}